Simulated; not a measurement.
{"formula": "YSc2In3Se6", "space_group": "C2/m", "property": "point defect", "of": {"defect": "Zr on Y's site"}, "method": {"name": "DD-RSH-CAM supercell at one k-point, with the atoms held where r²SCAN+rVV10 left them after a search in PBEsol, and corrected for its size", "program": "VASP 6.6.1, with our DFT code for the band gap and the permittivities, our DFT code for the step to the valence-band top, and pydefect 0.10.1 for the correction", "known_error": "Seventeen donors' levels were 0.19 eV from measured ones on average, but the six deeper than 0.1 eV were 0.4 off and the worst 1.7. Any check of this hybrid's levels against measurement, here or in the notes, used r²SCAN's step from the supercell's highest filled level to the valence-band top. None was repeated with the hybrid's own step, which is used here. That step is calculated in our DFT code, and is taken to be the same in VASP."}, "notes": ["Charges from +1 to −3 were calculated, in a supercell of 48 atoms whose images lie 11.2 Å apart. There, at one mean-value k-point, away from Γ, VASP relaxed 20 defect structures with PBEsol, and then, with r²SCAN+rVV10, the best at each charge that the defect held. A relaxation stops, often at its first step in the second functional, once it is predicted to gain under 4 meV more in the first or 8 meV in the second, and that gain is counted. One that runs out of steps may have up to 50 meV left. The size correction (after Kumagai and Oba) uses a static permittivity of 30 to 54 by axis.", "Where Zr has a partly filled d or f shell, its levels are less sure, since its structures and spins come from semilocal functionals, and a hybrid too can misplace such a shell.", "Only the nearest neighbours are listed, so longer bonds may be left out."], "caution": "The crystal's structure or ground state is in some doubt; see the notes after the results.", "values": {"host_band_gap_eV": 0.76, "stable_charges": [1, 0], "transition_levels": [{"charges": "+1/0", "above_valence_band_eV": 0.44, "below_conduction_band_eV": 0.32}]}, "structure": {"cell": {"a": 6.879, "b": 11.895, "c": 7.959, "beta": 106.67}, "sites": [["Y", "2a", 0, 0, 0], ["Sc", "4g", 0, 0.3332, 0], ["In", "2d", 0, 0.5, 0.5], ["In", "4h", 0, 0.1625, 0.5], ["Se", "4i", 0.2799, 0, 0.7994], ["Se", "8j", 0.2414, 0.1733, 0.2053]], "relaxed_in": "r²SCAN+rVV10", "starting_structure": "a calculated one from the Alexandria database"}, "ground_state": {"method": "r²SCAN+rVV10", "program": "our DFT code", "energy_above_hull_meV_per_atom": 40, "magnetic_order": "none"}, "notes_on_the_results": {"notes": ["VASP then ran DD-RSH-CAM on four of the defect's structures and on the perfect cell, with the atoms held. Those are the states that were stable in r²SCAN or might become so, with any other spin that lay lowest in PBEsol but that neither of the two could hold, and the hybrid hasn't tested any other charge. The valence-band top is the perfect cell's highest level, moved by DD-RSH-CAM's own step from its k-point to the true top, and the gap of 0.8 eV is DD-RSH-CAM's by our DFT code. The step from the perfect cell's highest filled level to the valence-band top is 0.78 eV, by two DD-RSH-CAM runs in our DFT code on r²SCAN+rVV10's structures: the perfect supercell at its one k-point, and the crystal's own cell on a k-mesh. Having only one k-point shifts that level, usually downwards through the exact exchange, and counting the step from it cancels that error. DD-RSH-CAM's share of exact exchange falls from 100% at short range to 10% at long range, which is the inverse of the crystal's electronic permittivity, and is half way between at 0.4 Å.", "As the Fermi level rises through the gap, the defect's charge goes from +1 to 0. (+1/0) lies 0.44 eV above the valence-band top and 0.32 eV below the conduction-band bottom. No negative state was found to be stable in the gap (though the crossing (0/−1) lies only 0.02 eV inside the conduction band).", "Counting from the valence-band top, the study from r²SCAN+rVV10's energies, in HSE06's gap of 0.7 eV, has (+1/0) at 0.25 eV; (0/−1) at 0.49 eV. That puts (+1/0) 0.47 eV and (0/−1) 0.24 eV below HSE06's conduction-band bottom.", "At a charge of +1, it has 6 Se at 2.72 Å, where Y had 6 Se at 2.84 Å. At a charge of 0, with one unpaired electron and 66% of the atoms' spin on one Zr, it has 6 Se at 2.75 Å, where Y had 6 Se at 2.84 Å.", "The remaining notes are on the crystal's structure and ground state.", "In r²SCAN+rVV10, a gap as narrow as this crystal's is often half the real one, or less."]}, "run_times": {"this_property": ["Our DFT code, r²SCAN DFPT permittivity and Born charges with their ground state (12 atoms, 84 k-points, 525-point k-mesh for the density and further k-points of its own for the field's response): 4.2 min on 16 vCPUs (AMD EPYC).", "Our DFT code, RPA@r²SCAN dielectric matrix at one q-point with its ground state (12 atoms, 3 k-points, 1,301 empty bands, 150 eV screening cutoff): 33 s on 16 vCPUs (AMD EPYC).", "Our DFT code, DD-RSH-CAM single point (12 atoms, 48 k-points): 2.4 min on 16 vCPUs (Intel Xeon).", "Our DFT code, DD-RSH-CAM's screened stand-in single point with band energies (12 atoms, 48 k-points, bands at 4 k-points): 5.5 min on 16 vCPUs (Intel Xeon).", "Our DFT code, r²SCAN single point (12 atoms, 30 k-points): 13 s on 4 vCPUs (AMD EPYC).", "Our DFT code, r²SCAN single point (12 atoms, 160 k-points): 11 s on 16 vCPUs (AMD EPYC).", "Our DFT code, r²SCAN single point with band energies, 2 runs (12 atoms, 84 k-points): 10 s (bands at 36 k-points) and 17 s (bands at 135 k-points) on 16 vCPUs (AMD EPYC).", "Our DFT code, HSE06 single point with band energies (12 atoms, 48 k-points, bands at 4 k-points): 3.6 min on 16 vCPUs (AMD EPYC).", "Our DFT code, r²SCAN single point with band energies (12 atoms, 63 k-points, bands at 4 k-points): 14 s on 4 vCPUs (AMD EPYC).", "Our DFT code, r²SCAN DFPT Γ-point phonons, permittivity and Born charges with their ground state (12 atoms, 84 k-points, 525-point k-mesh for the density and further k-points of its own for the field's response): 5.2 min on 16 vCPUs (AMD EPYC).", "pydefect, finite-size charge corrections, 26 runs: 2 to 3 s each on 4 vCPUs, summing to 59 s.", "Our DFT code, DD-RSH-CAM single point of the perfect supercell for the step to the valence-band top (48 atoms, 1 k-point): 17 s on 16 vCPUs (Intel Xeon).", "Our DFT code, DD-RSH-CAM single point with band edges for the step to the valence-band top (12 atoms, 100 k-points): 28 s on 16 vCPUs (Intel Xeon).", "Its runs, timed or not, include those on the perfect crystal, and the semilocal search for the defect's structures."]}}